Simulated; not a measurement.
{"material": "amorphous Y₃₅Si₃₀B₂₀Al₁₅ oxide", "nominal_atomic_percent": {"Al": 5.66, "B": 7.55, "O": 62.26, "Si": 11.32, "Y": 13.21}, "how_its_cells_were_made": "The learned potential PET-MAD-S 1.6 cooled 6 melts of about 98 atoms (starting temperature 4200 to 4500 K) at 120 K/ps, with its pressure corrected to DFT's, to 45% of their starting temperature, and then to 300 K in a few ps. VASP, in r²SCAN+rVV10 without spin, then relaxed each glass's atoms and volume at 0 K. Springs kept the hot anions from pairing. So fast a quench leaves more disorder than a real glass has, and the composition may really crystallise or unmix.", "cell": "Number 3 of 6. One cell's values scatter about the glass's.", "atoms_in_the_cell": {"Al": 6, "B": 7, "O": 61, "Si": 11, "Y": 13}, "structure": {"method": "A learned potential's quench, last relaxed in r²SCAN+rVV10 by our DFT code.", "cubic_cell_side_angstrom": 10.704, "positions_angstrom": {"Al": [[4.05, 2.1, 8.26], [5.55, 0.0, 4.95], [5.0, 7.77, 5.43], [10.54, 2.37, 10.52], [1.56, 9.44, 5.04], [6.91, 2.93, 8.1]], "B": [[3.8, 3.19, 1.48], [0.7, 1.71, 5.19], [6.22, 0.1, 2.32], [6.0, 2.53, 2.47], [3.89, 4.57, 3.84], [8.17, 7.68, 7.0], [3.64, 10.44, 9.56]], "O": [[7.62, 10.11, 9.62], [10.39, 4.28, 8.01], [9.27, 4.1, 5.55], [10.45, 1.95, 4.11], [1.04, 6.54, 6.7], [9.69, 8.96, 10.51], [3.35, 4.1, 0.57], [1.1, 0.35, 5.44], [6.93, 4.23, 9.34], [9.08, 3.29, 10.41], [9.27, 7.0, 1.83], [8.61, 0.18, 1.21], [3.35, 9.99, 0.11], [2.67, 4.71, 3.29], [4.27, 3.52, 4.69], [0.15, 4.84, 1.4], [6.65, 10.65, 3.57], [10.68, 8.61, 4.89], [3.25, 7.25, 5.34], [6.81, 7.38, 1.72], [9.02, 10.55, 4.56], [7.61, 4.95, 1.22], [3.02, 0.84, 9.02], [1.92, 2.46, 4.73], [5.86, 6.47, 6.17], [8.28, 8.24, 5.69], [5.19, 9.38, 6.03], [9.76, 9.93, 7.1], [2.04, 5.68, 9.69], [3.65, 3.77, 8.73], [8.81, 6.01, 9.92], [5.55, 6.93, 9.75], [5.17, 8.16, 3.72], [1.32, 3.04, 9.87], [0.63, 6.45, 3.39], [5.63, 9.72, 1.64], [7.3, 8.17, 7.89], [3.48, 6.99, 7.86], [0.93, 7.38, 0.89], [3.61, 1.8, 6.63], [5.74, 1.7, 8.59], [4.77, 5.6, 3.71], [4.12, 0.86, 4.25], [1.32, 8.79, 9.44], [2.02, 9.01, 6.71], [10.12, 0.76, 9.68], [4.47, 9.63, 8.85], [6.84, 2.83, 3.5], [6.14, 3.88, 6.86], [0.19, 2.15, 6.52], [2.39, 9.23, 3.54], [6.58, 0.88, 6.05], [5.06, 3.42, 2.01], [5.95, 1.32, 1.77], [2.98, 2.19, 1.94], [8.46, 2.45, 7.36], [4.1, 7.63, 1.46], [0.15, 1.88, 1.46], [7.98, 5.89, 3.77], [0.95, 9.94, 1.31], [9.07, 6.7, 7.23]], "Si": [[0.59, 8.85, 0.19], [3.48, 2.13, 5.09], [8.15, 4.58, 10.4], [7.89, 6.21, 2.2], [9.79, 3.34, 6.91], [2.41, 7.4, 6.74], [5.46, 8.17, 2.17], [0.06, 6.35, 1.86], [8.97, 10.5, 10.39], [9.44, 9.43, 5.61], [2.49, 4.13, 9.88]], "Y": [[7.47, 7.81, 10.05], [6.41, 4.75, 4.92], [3.53, 7.76, 9.96], [0.9, 0.06, 7.84], [3.1, 10.7, 2.07], [6.29, 10.28, 7.83], [2.88, 6.98, 3.19], [0.06, 6.16, 8.74], [1.02, 3.33, 2.74], [5.26, 5.53, 8.1], [9.91, 6.34, 5.19], [8.17, 1.8, 4.99], [10.15, 0.22, 2.62]]}}, "density": {"method": "The volume that VASP's r²SCAN+rVV10 gave after the learned potential's quench.", "known_error": "It was 4% from the measured density (root mean square) in 45 oxide glasses and dense films.", "g_per_cm3": 3.63}, "thermal_conductivity": {"method": "Calculated by the harmonic theory of Allen and Feldman, in r²SCAN+rVV10 without spin, by our plane-wave PAW DFT code. That relaxed the cell's atoms again at its volume, to 0.003 eV/Å, and found its force constants by perturbation theory, at 500 eV and Γ. They were interpolated to 4×4×4 wavevectors, with the long-ranged forces of the Born charges. A mode's diffusivity sums its couplings to the others by the heat flux, and we gave that sum's delta function a Gaussian's standard deviation of 1.4 meV, which is four spacings of the lower half of the modes. The modes have Bose–Einstein statistics, and the structure is frozen at every temperature. Anharmonicity, the long free paths of sound waves, any electrons' heat and a film's interfaces are left out.", "known_error": "It usually reads low, and it failed its check on films. For about 55 bulk oxide glasses at room temperature, it gave a median 0.8 of the measured value, and 0.65 to 1.1 for eight in ten. About a quarter of those were measured as diffusivities, which we multiplied by our own heat capacities. For 19 oxide and nitride films the median was 0.8 too, but that range was 0.5 to 1.6, and it predicted the changes between one laboratory's films no better than assuming none. In–Zn and In–Ga–Zn oxides read 0.45 to 0.75, and no oxide of Hf or Zr could be checked. Other temperatures are nearly unchecked, and the cold values can be much lower still, as Si₃N₄'s was at 100 K.", "at_300_k_w_per_m_k": 0.804, "along_x_y_and_z_at_300_k_w_per_m_k": [0.833, 0.806, 0.773], "by_temperature_w_per_m_k": {"100 K": 0.437, "150 K": 0.586, "200 K": 0.686, "250 K": 0.754, "300 K": 0.804, "400 K": 0.868, "500 K": 0.907, "600 K": 0.931}}, "dielectric_response": {"method": "Perturbation theory in r²SCAN+rVV10 by our DFT code, on a shifted 2×2×2 mesh, with the ions' part from the harmonic modes at Γ. One soft mode can dominate that part in a cell.", "known_error": "These weren't themselves checked against measurements. In 356 oxide cells both constants were a median 2% above those of a method in VASP, whose static constant erred by about 25% against measured oxides. That one was 1.6 to 1.8 times too high for five of nine films with much La or Zr, and only 0.4 to 0.6 of the four highest measured constants, those of Nb₂O₅, SrTa₂O₆, LaLuO₃ and a bismuth borate.", "electronic_dielectric_constant": 2.97, "static_dielectric_constant": 9.64, "mean_born_charges_e": {"Al": 2.74, "B": 2.27, "O": -1.9, "Si": 3.23, "Y": 3.68}}, "run_times": ["r²SCAN+rVV10 relaxation, perturbation theory with a field and Allen–Feldman sums in our DFT code (98 atoms): 458 s on 16 vCPUs (AMD EPYC)."]}